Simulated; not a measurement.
{"formula": "La3Mg2Pt2AuIn", "space_group": "Amm2", "property": "orbital make-up of the electronic states", "method": {"name": "r²SCAN, with Löwdin's projections of the states", "program": "our DFT code", "known_error": "In our tests on 61 crystals, our DFT code and VASP agreed within 0.05 eV on a centre and 1 point on a share nine times in ten, but another choice of orbitals often changes a share by 10 to 60% of itself, and typically moves a centre by 0.1 eV, or by 0.3 for an early metal's d and 0.7 for a metal's p."}, "notes": ["Our DFT code projects the states on free atoms' orbitals, made orthogonal by Löwdin's method, and our own script averages over energy, so counts and shares are approximate.", "A shell's centre is the mean energy of the middle 80% of its filled states, over all its element's atoms, and its marks are the means around their 10% and 90% points. Its count includes its share of the bonds, so a formally empty shell has one too.", "Energies are from the Fermi level, and states are counted down to −12 eV, or −17 for La 5d, In 5s and In 5p. A shell may have gaps between its marks, so its centre is a mean and needn't be a level. Weight in a distant band can pull a mark far out, and the centre too.", "Densities of states are of both spins, and are converged to about 5%, except beside narrow peaks and in dips. Those at the Fermi level are averaged over about 0.1 eV, so beside a steep edge they take in its tail.", "The rest of the states lies in shells that aren't named, such as most elements' outer s, or in no orbital, as between the atoms. Most metals' empty p shells aren't projected on, so their neighbours' counts and shares take in part of that weight.", "The d shell of La is wide enough to take in part of the neighbours' states, so its weight in the filled states and at the Fermi level can be too high.", "The f shell of La is empty in the free atom, so its count is mixed in from other states, and its weight in the filled states and at the Fermi level depends much on the projection.", "These states are calculated without spin–orbit coupling, which would split Au 5d, In 5p and Pt 5d."], "structure": {"cell": {"a": 4.192, "b": 13.377, "c": 7.757}, "sites": [["La", "2a", 0, 0, 0], ["La", "4d", 0, 0.2079, 0.3626], ["Mg", "4e", 0.5, 0.1214, 0.694], ["Pt", "4e", 0.5, 0.1685, 0.0694], ["Au", "2a", 0, 0, 0.5919], ["In", "2b", 0.5, 0, 0.335]], "relaxed_in": "r²SCAN", "starting_structure": "a calculated one from the Open Quantum Materials Database"}, "values": {"filled_shells": {"La 5d": {"electrons_per_atom": 2.3, "centre_eV": -2.32, "lower_mark_eV": -4.8, "upper_mark_eV": -0.3}, "La 4f": {"electrons_per_atom": 0.2, "centre_eV": -1.91, "lower_mark_eV": -4.0, "upper_mark_eV": -0.2}, "Pt 5d": {"electrons_per_atom": 9.0, "centre_eV": -3.33, "lower_mark_eV": -3.9, "upper_mark_eV": -2.6}, "Au 5d": {"electrons_per_atom": 9.6, "centre_eV": -5.13, "lower_mark_eV": -5.6, "upper_mark_eV": -4.5}, "In 5s": {"electrons_per_atom": 1.3, "centre_eV": -5.59, "lower_mark_eV": -7.6, "upper_mark_eV": -2.0}, "In 5p": {"electrons_per_atom": 2.3, "centre_eV": -2.26, "lower_mark_eV": -5.4, "upper_mark_eV": -0.3}}, "states_at_the_fermi_level_per_eV_per_atom": 0.71, "mean_states_per_eV_per_atom_in_ranges_from_the_fermi_level": {"−1.5 to 0 eV": 0.5, "−0.3 to 0 eV": 0.65, "0 to 0.3 eV": 0.71, "0 to 1.5 eV": 0.64}, "shares_at_the_fermi_level_percent": {"La 5d": 48, "In 5p": 15, "La 4f": 7, "Pt 5d": 5, "Au 5d": 1, "In 5s": 1, "the rest": 24}, "states_at_the_fermi_level_per_eV_per_atom_of_its_element": {"La 5d": 1.03, "La 4f": 0.14, "Pt 5d": 0.16, "Au 5d": 0.064, "In 5s": 0.044, "In 5p": 0.97}}, "ground_state": {"method": "r²SCAN", "program": "our DFT code", "energy_above_hull_meV_per_atom": 0, "magnetic_order": "none"}, "notes_on_the_results": {"notes": ["Within 1.5 eV of the Fermi level the density of states, per eV and atom and averaged over about 0.1 eV, is highest (1.13) at the upper end of that range. Within 1.5 eV of the Fermi level it is lowest (0.26) at −1.10 eV."]}, "run_times": {"this_property": ["Our DFT code, r²SCAN single point with density of states (9 atoms, 324 k-points, 1,600-point k-mesh for the density of states): 64 s on 16 vCPUs (AMD EPYC)."]}}